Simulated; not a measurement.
{"formula": "Y4MgIn2", "space_group": "R-3m", "property": "magnetic ordering temperature, exchange couplings and magnons", "method": {"name": "r²SCAN linear response, with a classical Monte Carlo", "program": "The DFT code and UppASD 6.0.2"}, "notes": ["The spins are turned slightly, with all the electrons free to relax, and the energy is mapped on E = −Σ J e·e over pairs of unit vectors, so a positive J favours parallel spins.", "The response is on a k-mesh of 256 points, with 152 empty bands and a smearing of 0.1 eV.", "The model leaves out anisotropy, which can hold a collinear order against a small gain.", "The Curie–Weiss temperature is much rougher than an ordering temperature, and can have the wrong sign where couplings compete.", "A coupling's neighbours are the number of such pairs that an atom of its first site has, on average.", "An element's sites are numbered as they come in the structure."], "caution": "Some of these results are doubtful; see the notes after them.", "values": {"neel_temperature_K": null, "mean_field_temperature_K": null, "curie_weiss_temperature_K": 187, "model_keeps_the_order": false, "magnon_bandwidth_meV": null, "mean_spins_with_what_they_induce_μB": {"Y1": 0.62}, "chief_couplings": [{"pair": "Y1–Y1", "distance_Å": 3.55, "neighbours": 3, "spins": "parallel", "J_meV": 16.6}, {"pair": "Y1–Y1", "distance_Å": 5.26, "neighbours": 6, "spins": "parallel", "J_meV": 0.6}, {"pair": "Y1–Y1", "distance_Å": 6.34, "neighbours": 3, "spins": "parallel", "J_meV": -1.6}, {"pair": "Y1–Y1", "distance_Å": 8.24, "neighbours": 6, "spins": "parallel", "J_meV": -0.43}, {"pair": "Y1–Y1", "distance_Å": 8.45, "neighbours": 6, "spins": "opposed", "J_meV": 0.7}, {"pair": "Y1–Y1", "distance_Å": 10.73, "neighbours": 3, "spins": "opposed", "J_meV": -1.1}]}, "structure": {"cell": {"a": 5.258, "c": 25.355}, "sites": [["Y", "6c", 0, 0, 0.1304], ["Y", "6c", 0, 0, 0.3835], ["Mg", "3a", 0, 0, 0], ["In", "6c", 0, 0, 0.2546]], "relaxed_in": "r²SCAN", "starting_structure": "a calculated one from the Alexandria database"}, "ground_state": {"method": "r²SCAN", "program": "dft", "energy_above_hull_meV_per_atom": 93, "magnetic_order": "antiferromagnetic", "kind_of_order_is_decided_in_this_method": false}, "notes_on_the_results": {"notes": ["No d or f shell in it has a moment of over 0.25 μB, so the model takes the atoms with the largest moments for its spins. Such moments needn't act as rigid spins, so its temperatures may be far off.", "In this calculation it is a metal.", "All of one atom's couplings add up to: Y1 +44.3 meV. In such a sum each counts as positive where it favours this order. The model fades them out between 7 and 14 Å, and each sum is of the faded ones, though the chief couplings are given whole. In the model, parallel spins lie 2.1 meV per spin below this order, with the structure held.", "Cooled in UppASD, the model ends in another collinear order, 2.1 meV per spin below this order. That gain is 8.6% of the cooled state's energy. In that state the Y1–Y1 pairs at 8.45 Å that are opposed in this order have a mean cosine of +1.00, and the Y1–Y1 pairs at 10.73 Å that are opposed in this order have a mean cosine of +1.00.", "In a classical Monte Carlo (UppASD) the cooled state orders at 86 K, against 187 K in mean field. Since that state isn't the collinear order that was calculated, neither of its temperatures is given as a value. Couplings from small turns may not hold so far from the calculated order, so they suggest only that turning some spins would lower it. Moments this small change their size as they turn, which the model leaves out, so the temperatures may be wrong by a factor of two or more.", "The remaining notes are on the crystal's structure and ground state.", "The magnetic order is undecided, since the lowest states are too close to rank with confidence. DFT often gives a metal weak moments that the real one lacks, so this one's may not be real."]}, "run_times": {"this_property": ["r²SCAN single point (14 atoms, 49 k-points, spin-polarised, light settings): 12 s on 4 vCPUs (Intel Xeon).", "r²SCAN single point with exchange couplings (14 atoms, 256 k-points, spin-polarised): 54 min on 16 vCPUs (Intel Xeon).", "UppASD, classical Heisenberg Monte Carlo temperature scan with the model's ground state (4 spins and 248 couplings per cell, supercells of some thousands of spins): 36 s on 16 vCPUs (AMD EPYC).", "Together these used 14 vCPU-hours."]}}